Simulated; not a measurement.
{"title": "Zn dissolved in TaC", "series": ["Guests in TaC, between the sites", "Guests in TaC, on the C site", "Guests in TaC, on the Ta site", "Zn in conducting carbides, between the sites", "Zn in conducting carbides, on a metal's site", "Zn in conducting carbides, on a non-metal's site"], "method": "Plane-wave PAW DFT in our DFT code, in a neutral periodic cell of the ideal crystal, of fixed size, at 0 K, with no zero-point energy or spin–orbit coupling. The learned potential PET-OMat-S 1.0 proposed starting structures, and gives none of the values. r²SCAN relaxed them with quicker settings: a 2×2×2 k-mesh, a smearing of 0.2 eV, coarser grids, larger cores for a host's late metals, and plane waves that fade out around 390 eV. r²SCAN's energies are single points at those structures, on a 5×5×5 mesh (interpolated from a coarser one) with that cutoff at 390 eV and a search for lower electronic and magnetic states, and are extrapolated from a smearing of 0.1 eV to none. PBEsol, RPBE and optB86b-vdW gave single points on the coarse mesh, with spin only where r²SCAN has moments and with those structures stretched to each one's own lattice, and take r²SCAN's correction for the mesh. Tantalum has 13 valence electrons.", "definitions": "A solution energy is that of putting one guest atom in the crystal, and is positive where that costs energy. The guest comes from hexagonal close-packed Zn. A removed host atom goes to a reservoir at either of two limits. Each is where the host meets that pure element (body-centred cubic Ta; diamond) or, if that comes first, where the other element's vacancies cost nothing. Each method has its own limits, which are named as in r²SCAN. These are outer bounds, which ignore antisites, the host's other compounds and any that the guest would form. A relaxation volume is by how much the defect would swell a free crystal, from the cell's pressure. The strain energy is roughly what that swelling would take off the solution energy, and hasn't been taken off. A route's highest saddle includes the making of any vacancy, and so is its activation energy in equilibrium, along its easiest direction. Routes and sites that aren't listed aren't compared, and may be lower.", "known_errors": "These solution energies haven't been checked against measurements. Interstitials' barriers in compounds haven't been checked against measurements. In compounds, activation energies were on average 51% off the measured ones, and 9 of 10 were too high. That misses our mark for the values. In tests, a final mesh 1.6 times as dense moved 9 solution energies by 0.03 eV on average (0.9% of their size, and 0.06 eV at most). Cells of twice the size moved 15 solution energies by 0.05 eV on average (1.4% of their size, and 0.19 eV at most). VASP in our DFT code's place moved 9 solution energies by 0.01 eV on average (0.3% of their size, and 0.03 eV at most).", "host": {"name": "TaC", "structure": "rock salt", "space_group": "Fm-3m (225)", "r²SCAN lattice constants, Å": [4.462, 4.462, 4.462], "r²SCAN bulk modulus, GPa": 336, "supercell": "128 sites, at least 12.62 Å from their images", "formation energy, eV per atom": {"r²SCAN": -0.74, "PBEsol": -0.68, "RPBE": -0.65, "optB86b-vdW": -0.7}, "r²SCAN mean Bader charges, e": {"Ta": 2.01, "C": -2.01}, "r²SCAN chemical potentials, in eV from the pure elements'": {"Ta-rich (where C vacancies cost nothing)": {"Ta": -0.85, "C": -0.63}, "C-rich": {"Ta": -1.48, "C": 0.0}}}, "sites": {"on the Ta site": {"solution energy, eV": {"against pure Ta": {"r²SCAN": 3.43, "PBEsol": 3.8, "RPBE": 3.51, "optB86b-vdW": 3.66}, "Ta-rich (where C vacancies cost nothing)": {"r²SCAN": 2.58, "PBEsol": 2.86, "RPBE": 2.62, "optB86b-vdW": 2.86}, "C-rich": {"r²SCAN": 1.95, "PBEsol": 2.43, "RPBE": 2.2, "optB86b-vdW": 2.26}}, "agreement": "r²SCAN, PBEsol, RPBE and optB86b-vdW put its value against pure Ta from 3.43 to 3.80 eV, a spread of 11% of r²SCAN's value.", "in r²SCAN": {"guest's nearest atoms' distances, Å": {"C": [2.26, 2.26, 2.26, 2.26, 2.26, 2.26]}, "guest's Bader charge, e": 1.09, "guest's Bader volume, Å³": 8.7, "guest's moment, μB": 0.0, "relaxation volume, Å³": -0.3, "those distances in the perfect crystal, Å": {"C": [2.23, 2.23, 2.23, 2.23, 2.23, 2.23]}, "guest's distance from the site, Å": 0.0, "largest move of a host atom, Å": 0.05, "strain energy of the fixed cell, eV": 0.0, "atoms around the guest (x y z from it, Å)": "C 0.00 -2.26 0.00; C -2.26 0.00 0.00; C 0.00 0.00 2.26; C 0.00 0.00 -2.26; C 2.26 0.00 0.00; C 0.00 2.26 0.00; Ta -2.21 -2.21 0.00; Ta 0.00 -2.21 -2.22; Ta 2.22 0.00 2.21; Ta -2.21 0.00 -2.22; Ta 0.00 2.22 2.21; Ta 2.21 2.22 0.00; Ta 2.22 -2.21 0.00; Ta 0.00 -2.22 2.22; Ta -2.22 0.00 2.22; Ta 2.22 0.00 -2.22; Ta -2.22 2.22 0.00; Ta 0.00 2.22 -2.22"}}, "on the C site": {"solution energy, eV": {"against pure C": {"r²SCAN": 4.34, "PBEsol": 4.01, "RPBE": 4.21, "optB86b-vdW": 4.09}, "Ta-rich (where C vacancies cost nothing)": {"r²SCAN": 3.71, "PBEsol": 3.58, "RPBE": 3.8, "optB86b-vdW": 3.49}, "C-rich": {"r²SCAN": 4.34, "PBEsol": 4.01, "RPBE": 4.21, "optB86b-vdW": 4.09}}, "agreement": "r²SCAN, PBEsol, RPBE and optB86b-vdW put its value against pure C from 4.01 to 4.34 eV, a spread of 8% of r²SCAN's value.", "in r²SCAN": {"guest's nearest atoms' distances, Å": {"Ta": [2.42, 2.42, 2.42, 2.42, 2.42, 2.42]}, "guest's Bader charge, e": -0.94, "guest's Bader volume, Å³": 14.1, "guest's moment, μB": 0.0, "relaxation volume, Å³": 10.1, "those distances in the perfect crystal, Å": {"Ta": [2.23, 2.23, 2.23, 2.23, 2.23, 2.23]}, "guest's distance from the site, Å": 0.0, "largest move of a host atom, Å": 0.19, "strain energy of the fixed cell, eV": 0.08, "atoms around the guest (x y z from it, Å)": "Ta -2.42 0.00 0.00; Ta 0.00 2.42 0.00; Ta 0.00 0.00 -2.42; Ta 0.00 -2.42 0.00; Ta 0.00 0.00 2.42; Ta 2.42 0.00 0.00; C -2.23 0.00 -2.24; C 0.00 -2.23 -2.24; C -2.24 -2.24 0.00; C 2.24 0.00 2.24; C 0.00 2.24 2.24; C 2.24 2.24 0.00; C -2.24 2.24 0.00; C 0.00 2.24 -2.24; C -2.24 0.00 2.24; C 2.24 0.00 -2.24; C 0.00 -2.24 2.24; C 2.24 -2.24 0.00"}}, "added, as an interstitial": {"solution energy, eV": {"r²SCAN": 8.1, "PBEsol": 8.14, "RPBE": 8.2, "optB86b-vdW": 8.14}, "agreement": "r²SCAN, PBEsol, RPBE and optB86b-vdW put it from 8.10 to 8.20 eV, a spread of 1% of r²SCAN's value.", "in r²SCAN": {"form": "The guest lies off the sites, 1.93 Å from the nearest.", "guest's nearest atoms' distances, Å": {"C": [1.97, 1.97, 1.97, 1.97], "Ta": [2.32, 2.32, 2.32, 2.32]}, "guest's Bader charge, e": 0.45, "guest's Bader volume, Å³": 7.9, "guest's moment, μB": 0.0, "relaxation volume, Å³": 17.9, "atoms around the guest (x y z from it, Å)": "C -1.14 -1.14 -1.14; C -1.14 1.14 1.14; C 1.14 1.14 -1.14; C 1.14 -1.14 1.14; Ta 1.34 1.34 1.34; Ta -1.34 1.34 -1.34; Ta 1.34 -1.34 -1.34; Ta -1.34 -1.34 1.34", "strain energy of the fixed cell, eV": 0.24}}}, "compared": {"Ta-rich (where C vacancies cost nothing)": {"lowest of these sites": {"r²SCAN": "Ta site", "PBEsol": "Ta site", "RPBE": "Ta site", "optB86b-vdW": "Ta site"}, "each route's highest saddle over the guest on its lowest site, eV": {"as an interstitial": {"r²SCAN": 7.75, "PBEsol": 7.59, "RPBE": 7.68, "optB86b-vdW": 7.47}, "by C vacancies": {"r²SCAN": 4.09, "PBEsol": 3.78, "RPBE": 4.03, "optB86b-vdW": 3.7}}, "lowest of these routes": {"r²SCAN": "by C vacancies", "PBEsol": "by C vacancies", "RPBE": "by C vacancies", "optB86b-vdW": "by C vacancies"}}, "C-rich": {"lowest of these sites": {"r²SCAN": "Ta site", "PBEsol": "Ta site", "RPBE": "Ta site", "optB86b-vdW": "Ta site"}, "each route's highest saddle over the guest on its lowest site, eV": {"as an interstitial": {"r²SCAN": 8.38, "PBEsol": 8.02, "RPBE": 8.09, "optB86b-vdW": 8.07}, "by C vacancies": {"r²SCAN": 5.98, "PBEsol": 5.06, "RPBE": 5.28, "optB86b-vdW": 5.49}}, "lowest of these routes": {"r²SCAN": "by C vacancies", "PBEsol": "by C vacancies", "RPBE": "by C vacancies", "optB86b-vdW": "by C vacancies"}}}, "run_times": ["r²SCAN relaxation of the perfect supercell, in our DFT code (128 atoms): 65 s on 16 vCPUs (AMD EPYC).", "r²SCAN single points at the full cutoff, on the fine mesh with a search for lower electronic states, and on the coarse mesh, in our DFT code, 5 runs (128 to 129 atoms): 594 to 1,718 s each on 16 vCPUs (AMD EPYC, Intel Xeon).", "single points in PBEsol, RPBE, optB86b-vdW, in our DFT code, 4 runs (128 to 129 atoms): 100 to 359 s each on 8 vCPUs (AMD EPYC, Intel Xeon).", "relaxations of a reference crystal or molecule in each functional, in our DFT code, 8 runs (1 to 8 atoms): 4 to 12 s each on 8 vCPUs (AMD EPYC).", "a search for single sites' forms with the learned potential PET-OMat-S 1.0, which only proposes structures, 2 runs (128 atoms): 70 to 82 s each on 4 vCPUs (Intel Xeon).", "r²SCAN relaxations of one site, in our DFT code, 2 runs (128 atoms): 172 to 203 s each on 8 vCPUs (Intel Xeon).", "a search for forms and paths with the learned potential PET-OMat-S 1.0, which only proposes structures (129 atoms): 689 s on 8 vCPUs (AMD EPYC).", "a stretch of the search for the lowest path, which is many r²SCAN relaxations and elastic bands, in our DFT code (129 atoms): 743 s on 16 vCPUs (AMD EPYC)."]}